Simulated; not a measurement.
{"formula": "GaSb3Se6", "space_group": "Cmc2_1", "property": "relaxed structure and formation energy", "method": {"name": "r²SCAN+rVV10", "program": "dft", "known_error": "On layered crystals in our tests, it missed measured formation enthalpies by 0.08 eV per atom and volumes by 1.9% on average. Its competing phases and elements may have used any of our builds. Put on one zero, their energies agreed within 0.13 meV per atom in nine of ten, but about one magnetic run in fifty ended in another state."}, "notes": ["The values with spin–orbit coupling rest on a further run, with no atom moved. All the others leave it out.", "The hull is built from a list of measured and predicted phases of these elements, in the same method. Most of those were relaxed by a learned potential and then loosely by DFT, which in a few left the potential's cell as it was.", "A label such as Sb1 counts that element's sites, in the structure's order.", "Our list of phases has no other structure of this formula, so none was compared.", "Without spin–orbit coupling, a narrow gap in r²SCAN+rVV10 of a compound of Sb, Te, Hg or Tl can be too wide as well as too narrow."], "caution": "Some of these results are doubtful; see the notes after them.", "values": {"formation_energy_eV_per_atom": -0.299, "energy_above_hull_meV_per_atom": 91, "cohesive_energy_eV_per_atom": 3.06, "band_gap_eV": 1.06, "gap_is_direct": false, "least_direct_gap_eV": 1.12, "density_g_per_cm3": 5.22, "volume_Å3_per_atom": 28.9, "magnetic_order": "none", "formation_energy_with_spin_orbit_eV_per_atom": -0.293, "band_gap_with_spin_orbit_eV": 0.98, "least_direct_gap_with_spin_orbit_eV": 1.06, "dimensions_of_bonding": 2, "is_polar": true, "nearest_neighbours_Å": {"Ga–Se": 2.39, "Sb–Se": 2.57}, "neighbours": {"Ga": "4 Se (1 at 2.39, 2 at 2.42 and 1 at 2.45 Å) [GaSe₄ tetrahedron, angles 100 to 117°]", "Sb1": "5 Se (1 at 2.63, 2 at 2.66 and 2 at 3.23 Å) [SbSe₃ trigonal pyramid; 2 more Se at 3.56 Å]", "Sb2": "5 Se at 2.57 to 3.31 Å [1 more Se at 3.54 Å]", "Se1": "1 Ga at 2.45 Å and 2 Sb at 2.82 Å", "Se2 and Se4": "1 Ga at 2.39 to 2.42 Å and 3 Sb (1 at 2.63 to 2.65 and 2 at 3.12 to 3.31 Å)", "Se3": "2 Sb at 2.57 and 2.66 Å (121° apart)"}, "shortest_distances_of_other_pairs_Å": {"Ga–Sb": 3.55}, "lowest_mixture_of_other_formulas": [{"formula": "Sb2Se3", "space_group": "Pnma", "share_of_atoms": 0.75, "formation_energy_eV_per_atom": -0.289, "structure_is_from": "the Materials Project"}, {"formula": "Ga2Se3", "space_group": "Cc", "share_of_atoms": 0.25, "formation_energy_eV_per_atom": -0.694, "structure_is_from": "the Materials Project"}], "energy_above_that_mixture_meV_per_atom": 91}, "structure": {"cell": {"a": 11.62, "b": 14.452, "c": 6.883}, "sites": [["Ga", "4a", 0, 0.2196, 0], ["Sb", "4a", 0, 0.3778, 0.4653], ["Sb", "8b", 0.183, 0.1179, 0.3531], ["Se", "4a", 0, 0.0589, 0.1141], ["Se", "4a", 0, 0.2196, 0.6533], ["Se", "8b", 0.1601, 0.4689, 0.6633], ["Se", "8b", 0.171, 0.2765, 0.1615]], "relaxed_in": "r²SCAN+rVV10", "before_relaxation": {"source": "a calculated one from the Alexandria database", "space_group": "Cmc2_1", "cell": {"a": 11.815, "b": 14.772, "c": 6.964}, "sites": [["Ga", "4a", 0, 0.2187, 0], ["Sb", "4a", 0, 0.3782, 0.4674], ["Sb", "8b", 0.1843, 0.1214, 0.3548], ["Se", "4a", 0, 0.0612, 0.1227], ["Se", "4a", 0, 0.2198, 0.651], ["Se", "8b", 0.1612, 0.4679, 0.6637], ["Se", "8b", 0.1693, 0.2776, 0.1611]]}}, "notes_on_the_results": {"notes": ["DFT reaches this structure both by itself and after a learned potential has taken the relaxation's first steps. No distortion of lower symmetry was looked for, except any that an order of spins or orbitals brings, so the crystal may be unstable against one.", "In a separate calculation of its elastic constants at 0 K, a strain lowered the structure's energy, so it came out mechanically unstable. These values are for it undistorted.", "Through its 4 Se, Ga shares edges with 3 Sb, and corners with 5 Sb. Through its 5 Se, Sb1 shares edges with 1 Ga and 2 Sb, and corners with 1 Ga and 4 Sb (Sb–Se–Sb 121 to 124°). Through its 5 Se, Sb2 shares edges with 1 Ga and 2 Sb, and corners with 2 Ga and 4 Sb (Sb–Se–Sb 121 to 137°).", "The strongest bonds, judged by their lengths, form layers, and the shortest contact between those is Sb–Se at 3.54 Å.", "The formation energy is relative to α-Ga, rhombohedral Sb and trigonal Se.", "No moments survive from a start with parallel spins.", "The band gap is indirect, from the zone-boundary point k = (0, 1, 0) to a point near k = (0, 0, 0.13). The least direct gap lies at a point near k = (0, 0, 0.13). Here k is in the reciprocal axes of the conventional cell."]}, "run_times": {"relaxation_and_ground_state": ["The learned potential PET-MAD, first guess at the structure, which DFT may not use (20 atoms): 14 s on 4 vCPUs (AMD EPYC).", "r²SCAN+rVV10 single point, 3 runs (20 atoms, 16 k-points): from 22 s to 52 s (spin-polarised) on 4 vCPUs (Intel Xeon), summing to 2.1 min.", "r²SCAN+rVV10 relaxation, 4 runs (20 atoms): from 10 s (16 k-points, 4 steps) to 59 s (64 k-points, 6 steps) on 16 vCPUs, summing to 1.9 min.", "r²SCAN+rVV10 single point with band energies, 2 runs (20 atoms, 16 k-points): 20 s (bands at 46 k-points) and 31 s (bands at 24 k-points) on 16 vCPUs.", "r²SCAN+rVV10 single point with band energies, 4 runs (20 atoms, 16 k-points, bands at 7 k-points): 35 to 60 s each on 4 vCPUs (Intel Xeon), summing to 2.9 min.", "r²SCAN+rVV10+SOC single point with band energies (20 atoms, 16 k-points, bands at 12 k-points): 74 s on 16 vCPUs (Intel Xeon).", "Together these used 85 vCPU-minutes."]}}